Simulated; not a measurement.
{"material": "amorphous In₈₃Si₁₀W₇ oxide", "nominal_atomic_percent": {"In": 31.26, "O": 62.34, "Si": 3.77, "W": 2.64}, "how_its_cells_were_made": "The learned potential PET-MAD-S 1.6 cooled 6 melts of about 101 atoms (starting temperature 3200 to 3700 K) at 70 to 81 K/ps, with its pressure corrected to DFT's, to 45% of their starting temperature, and then to 300 K in a few ps. VASP, in r²SCAN+rVV10 without spin, then relaxed each glass's atoms and volume at 0 K. Springs kept the hot anions from pairing. So fast a quench leaves more disorder than a real glass has, and the composition may really crystallise or unmix.", "cells": 6, "density": {"method": "The volume that VASP's r²SCAN+rVV10 gave after the learned potential's quench.", "known_error": "It was 4% from the measured density (root mean square) in 45 oxide glasses and dense films.", "g_per_cm3": 6.5}, "thermal_conductivity": {"method": "Calculated by the harmonic theory of Allen and Feldman, in r²SCAN+rVV10 without spin, by our plane-wave PAW DFT code. That relaxed each cell's atoms again at its volume, to 0.003 eV/Å, and found its force constants by perturbation theory, at 500 eV and Γ. They were interpolated to 4×4×4 wavevectors, with the long-ranged forces of the Born charges. A mode's diffusivity sums its couplings to the others by the heat flux, and we gave that sum's delta function a Gaussian's standard deviation of 0.98 to 1.1 meV, which is four spacings of the lower half of the modes. The modes have Bose–Einstein statistics, and the structure is frozen at every temperature. Anharmonicity, the long free paths of sound waves, any electrons' heat and a film's interfaces are left out.", "known_error": "It usually reads low, and it failed its check on films. For about 55 bulk oxide glasses at room temperature, it gave a median 0.8 of the measured value, and 0.65 to 1.1 for eight in ten. About a quarter of those were measured as diffusivities, which we multiplied by our own heat capacities. For 19 oxide and nitride films the median was 0.8 too, but that range was 0.5 to 1.6, and it predicted the changes between one laboratory's films no better than assuming none. In–Zn and In–Ga–Zn oxides read 0.45 to 0.75, and no oxide of Hf or Zr could be checked. Other temperatures are nearly unchecked, and the cold values can be much lower still, as Si₃N₄'s was at 100 K.", "numerical_tests": "In tests on three to fourteen oxide cells each, other k-points, a higher cutoff or HSE06 moved the value at 300 K by under 2%. Twice the atoms moved Al₂O₃'s by 2%, and SiO₂'s by −1 ± 8%. VASP's force constants, with our own sum, agreed within 3% in two cells.", "cautions": ["Some of these results are doubtful; see the notes after them."], "at_300_k_w_per_m_k": 0.689, "its_standard_error_over_the_cells": 0.01, "by_cell_at_300_k_w_per_m_k": {"1": 0.676, "2": 0.712, "3": 0.695, "4": 0.726, "5": 0.681, "6": 0.646}, "thermal_diffusivity_at_300_k_mm2_per_s": 0.288, "by_temperature_w_per_m_k": {"100 K": 0.399, "150 K": 0.517, "200 K": 0.597, "250 K": 0.652, "300 K": 0.689, "400 K": 0.735, "500 K": 0.76, "600 K": 0.775}, "notes_on_the_results": {"cautions": ["In cell 5, the Bragg reflections are near or over our limit for a glass, so there may be some crystalline order."]}}, "minimum_thermal_conductivity": {"method": "Cahill and Pohl's formula, for comparison, with the speeds of sound from Voigt's averages of VASP's r²SCAN+rVV10 elastic constants. For those a learned potential proposed how the ions follow a strain.", "known_error": "For about 75 oxides and nitrides, the value at 300 K was a median 1.0 times the measured one, and 0.7 to 1.6 for eight in ten. Such cells' Young's moduli average about a fifth under the measured ones, so the speeds are probably a tenth low.", "longitudinal_and_transverse_speeds_km_per_s": [4.76, 2.41], "at_300_k_w_per_m_k": 0.86, "at_high_temperature_w_per_m_k": 0.95}, "thermodynamics": {"method": "Our harmonic sums over the same r²SCAN+rVV10 modes of our DFT code, at constant volume.", "known_error": "They weren't checked against measurements. They leave out anharmonicity, expansion, the glass transition and the configurational entropy.", "heat_capacity_j_per_g_k": {"100 K": 0.167, "150 K": 0.24, "200 K": 0.296, "250 K": 0.338, "300 K": 0.368, "400 K": 0.408, "500 K": 0.431, "600 K": 0.445}, "vibrational_entropy_at_300_k_j_per_k_and_mole_of_atoms": 21.5, "zero_point_energy_mev_per_atom": 66.4}, "vibrations": {"method": "Our sums over the same harmonic r²SCAN+rVV10 modes and Allen–Feldman diffusivities of our DFT code, with the cells pooled. A participation ratio is 1 where all atoms share a mode's energy equally.", "known_error": "They weren't checked against measurements. In four cells of various glasses, VASP's wavenumbers agreed within about 5 cm⁻¹ (root mean square). So small a cell describes the lowest band poorly, and overstates a localised mode's participation ratio.", "columns": ["per cent of the modes", "their mean diffusivity in mm²/s", "per cent of the conductivity at 300 K", "their mean participation ratio at Γ", "per cent of the infrared intensity at Γ, by the Born charges of every cell"], "by_wavenumber_per_cm": {"0 to 100": [11.8, 0.489, 26.0, 0.25, 1.6], "100 to 200": [20.8, 0.364, 33.1, 0.34, 6.8], "200 to 300": [15.5, 0.221, 14.0, 0.34, 13.2], "300 to 400": [12.3, 0.208, 9.3, 0.26, 16.3], "400 to 500": [12.6, 0.228, 9.0, 0.26, 21.6], "500 to 600": [11.6, 0.2, 6.1, 0.23, 13.7], "600 to 700": [6.9, 0.126, 1.9, 0.12, 7.6], "700 to 800": [2.4, 0.069, 0.3, 0.05, 5.1], "800 to 900": [3.3, 0.047, 0.2, 0.05, 6.3], "900 to 1000": [2.4, 0.066, 0.2, 0.05, 6.5], "1000 to 1100": [0.4, 0.036, 0.0, 0.03, 1.4]}}, "dielectric_response": {"method": "Perturbation theory in r²SCAN+rVV10 by our DFT code, on a shifted 2×2×2 mesh, with the ions' part from the harmonic modes at Γ. One soft mode can dominate that part in a cell, so these are medians over every cell.", "known_error": "These weren't themselves checked against measurements. In 356 oxide cells both constants were a median 2% above those of a method in VASP, whose static constant erred by about 25% against measured oxides. That one was 1.6 to 1.8 times too high for five of nine films with much La or Zr, and only 0.4 to 0.6 of the four highest measured constants, those of Nb₂O₅, SrTa₂O₆, LaLuO₃ and a bismuth borate.", "electronic_dielectric_constant": 4.17, "static_dielectric_constant": 17.5, "mean_born_charges_e": {"In": 3.3, "O": -2.11, "Si": 3.28, "W": 6.05}}, "run_times": ["r²SCAN+rVV10 relaxation, perturbation theory with a field and Allen–Feldman sums in our DFT code, 6 runs (96 to 104 atoms): 551 to 983 s each on 16 vCPUs (AMD EPYC)."]}